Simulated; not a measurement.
{"formula": "RuGa2", "space_group": "Fddd", "property": "infrared spectrum", "method": {"name": "r²SCAN, from the harmonic vibrations at Γ and the Born charges", "program": "dft", "known_error": "In our tests of r²SCAN on 200 measured infrared and Raman lines of 41 crystals, half of the frequencies were within 1.6% and nine in ten within 7%, soft ones worst, but no intensity was compared with a measurement."}, "notes": ["The lines are at their harmonic, transverse frequencies. Stability away from Γ wasn't calculated. Only some are described one by one, mostly the strongest. Intensities are areas, averaged over directions and for a mole of the formula as it's written. A relative one has the largest as 100, and is null where symmetry forbids the line. Brackets give the direction of the field that is absorbed. Only the main shares of the kinetic energy are given.", "The remaining notes are on the crystal's structure and ground state.", "In an intermetallic compound, boride, carbide or silicide of a transition metal, the gap in r²SCAN can be too wide as well as too narrow."], "caution": "Some of these results are doubtful; see the notes after them.", "structure": {"origin_choice": 2, "cell": {"a": 4.727, "b": 8.186, "c": 8.681}, "sites": [["Ru", "8a", 0.125, 0.125, 0.125], ["Ga", "16f", 0.125, 0.4554, 0.125]], "relaxed_in": "r²SCAN", "starting_structure": "a calculated one from the Materials Project"}, "values": {"infrared_active_lines": 5, "strongest_line_cm-1": null}, "ground_state": {"method": "r²SCAN", "program": "dft", "energy_above_hull_meV_per_atom": 0, "magnetic_order": "none"}, "notes_on_the_results": {"notes": ["In r²SCAN the gap is only 0.27 eV, under the 0.3 eV that we ask of an infrared spectrum. So the spectrum's numbers are only as calculated, and none but the number of lines counts as a value.", "By symmetry, the optical modes are Ag + 3B1g + 2B2g + 3B3g, seen in Raman spectra alone; 2B1u + B2u + 2B3u, seen in infrared spectra alone; and Au, seen in neither.", "The second strongest line, at 220 cm⁻¹, is 93% as strong as the strongest, so a small error could make them change places.", "The Born charges, as means over directions and each element's atoms, are −6.46 for Ru and 3.23 for Ga."]}, "run_times": {"this_property": ["r²SCAN DFPT Γ-point phonons, permittivity and Born charges with their ground state (6 atoms, 256 k-points, 256-point k-mesh for the field's response in a reduced basis): 3.3 min on 16 vCPUs (Intel Xeon)."]}}